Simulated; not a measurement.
{"formula": "Ba2Pd4CuGa3", "space_group": "P-4m2", "property": "orbital make-up of the electronic states", "method": {"name": "r²SCAN, with Löwdin's projections of the states", "program": "our DFT code", "known_error": "In our tests on 61 crystals, our DFT code and VASP agreed within 0.05 eV on a centre and 1 point on a share nine times in ten, but another choice of orbitals often changes a share by 10 to 60% of itself, and typically moves a centre by 0.1 eV, or by 0.3 for an early metal's d and 0.7 for a metal's p."}, "notes": ["Our DFT code projects the states on free atoms' orbitals, made orthogonal by Löwdin's method, and our own script averages over energy, so counts and shares are approximate.", "A shell's centre is the mean energy of the middle 80% of its filled states, over all its element's atoms, and its marks are the means around their 10% and 90% points. Its count includes its share of the bonds, so a formally empty shell has one too.", "Energies are from the Fermi level, and states are counted down to −12 eV, or −17 for Ba 5p, Ga 4s and Ga 4p. A shell may have gaps between its marks, so its centre is a mean and needn't be a level. Weight in a distant band can pull a mark far out, and the centre too.", "Densities of states are of both spins, and are converged to about 5%, except beside narrow peaks and in dips. Those at the Fermi level are averaged over about 0.1 eV, so beside a steep edge they take in its tail.", "The rest of the states lies in shells that aren't named, such as most elements' outer s, or in no orbital, as between the atoms. Most metals' empty p shells aren't projected on, so their neighbours' counts and shares take in part of that weight.", "The empty d shell of Ba is projected on for the shares, and not for the counts.", "The d shell of Ba is wide enough to take in part of the neighbours' states, so its weight at the Fermi level can be too high.", "These states are calculated without spin–orbit coupling, which would split Ba 5p."], "values": {"filled_shells": {"Ba 5p": {"electrons_per_atom": 5.9, "centre_eV": -13.39, "lower_mark_eV": -13.6, "upper_mark_eV": -12.2}, "Pd 4d": {"electrons_per_atom": 9.4, "centre_eV": -3.17, "lower_mark_eV": -4.3, "upper_mark_eV": -1.9}, "Cu 3d": {"electrons_per_atom": 9.8, "centre_eV": -2.38, "lower_mark_eV": -3.5, "upper_mark_eV": -1.5}, "Ga 4s": {"electrons_per_atom": 1.4, "centre_eV": -6.32, "lower_mark_eV": -7.6, "upper_mark_eV": -1.5}, "Ga 4p": {"electrons_per_atom": 2.2, "centre_eV": -2.63, "lower_mark_eV": -6.0, "upper_mark_eV": -0.3}}, "states_at_the_fermi_level_per_eV_per_atom": 0.49, "mean_states_per_eV_per_atom_in_ranges_from_the_fermi_level": {"−1.5 to 0 eV": 0.47, "−0.3 to 0 eV": 0.46, "0 to 0.3 eV": 0.5, "0 to 1.5 eV": 0.51}, "shares_at_the_fermi_level_percent": {"Ga 4p": 42, "Ba 5d": 20, "Pd 4d": 18, "Ga 4s": 5, "Cu 3d": 2, "the rest": 14}, "states_at_the_fermi_level_per_eV_per_atom_of_its_element": {"Ba 5d": 0.49, "Pd 4d": 0.22, "Cu 3d": 0.1, "Ga 4s": 0.074, "Ga 4p": 0.68}}, "structure": {"cell": {"a": 4.501, "c": 10.303}, "sites": [["Ba", "2g", 0, 0.5, 0.2523], ["Pd", "1a", 0, 0, 0], ["Pd", "1b", 0.5, 0.5, 0], ["Pd", "2g", 0, 0.5, 0.6262], ["Cu", "1c", 0.5, 0.5, 0.5], ["Ga", "1d", 0, 0, 0.5], ["Ga", "2g", 0, 0.5, 0.8833]], "relaxed_in": "r²SCAN", "starting_structure": "a calculated one from the Alexandria database"}, "ground_state": {"method": "r²SCAN", "program": "our DFT code", "energy_above_hull_meV_per_atom": 74, "magnetic_order": "none"}, "notes_on_the_results": {"notes": ["Within 1.5 eV of the Fermi level the density of states, per eV and atom and averaged over about 0.1 eV, is highest (0.74) at −1.30 eV. Within 1.5 eV of the Fermi level it is lowest (0.34) at −1.05 eV."]}, "run_times": {"this_property": ["Our DFT code, r²SCAN single point with density of states, 2 runs (10 atoms, 256 k-points, 1,575-point k-mesh for the density of states): 40 to 47 s each on 16 vCPUs (AMD EPYC).", "Of these, the runs added for the analysis of the shells (methods run: r²SCAN) used 13 vCPU-minutes.", "Of these, the runs added for the analysis of the Fermi level (methods run: r²SCAN) used 11 vCPU-minutes.", "A calculation may also rest on runs that weren't added for it."]}}